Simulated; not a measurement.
{"formula": "In6WO12", "space_group": "R-3", "property": "core-level binding energy in X-ray photoemission", "of": {"line": "In 3d5/2"}, "method": {"name": "HSE06 without the valence electrons' spin–orbit coupling, with a core electron taken out of one atom in a supercell of 57 atoms, and the valence electrons relaxed (ΔSCF)", "program": "dft", "known_error": "In our tests without moments, this calculation in HSE06 put 15 measured lines of elements past Ti too low by 0.4 to 2.8 eV, so only differences between one element's crystals should be set against measurements."}, "notes": ["The hole leaves the supercell charged. The DFT code adds 0.48 eV for its periodic images, with the electrons' permittivity of 4.6 to 4.9 that it gives in r²SCAN.", "Counted from the valence band's top, an energy tells as much of that top as of the atom's charge, and a spectrum that is counted from the Fermi level would lie higher.", "The energies are the calculation's own, with no measured line to set their scale. In the supercell, the DFT code's search for a lower state of the electrons was off. Satellites, vibrations and surfaces are left out.", "The remaining notes are on the crystal's structure and ground state.", "The gap in r²SCAN is typically 20 to 30% too narrow, by our tests."], "values": {"binding_energy_from_the_valence_band_top_eV": 439.14, "counted_from": "the valence band's top"}, "structure": {"cell": {"a": 9.517, "c": 8.951}, "sites": [["In", "18f", 0.0331, 0.2492, 0.6442], ["W", "3a", 0, 0, 0], ["O", "18f", 0.0167, 0.1766, 0.8813], ["O", "18f", 0.0193, 0.2186, 0.3945]], "relaxed_in": "r²SCAN", "starting_structure": "a measured one from the Crystallography Open Database"}, "ground_state": {"method": "r²SCAN", "program": "dft", "energy_above_hull_meV_per_atom": 7, "magnetic_order": "none"}, "notes_on_the_results": {"notes": ["The same calculation in plain r²SCAN gives 442.19 eV. Part of that difference is the core's own, and alike in all of the element's crystals."]}, "run_times": {"this_property": ["HSE06 single point (19 atoms, 27 k-points): 13 s on 16 vCPUs (AMD EPYC).", "r²SCAN DFPT permittivity and Born charges with their ground state (19 atoms, 100 k-points, 100-point k-mesh for the density and further k-points of its own for the field's response): 53 s on 16 vCPUs (Intel Xeon).", "pydefect, image-charge correction: 2 s on 4 vCPUs (AMD EPYC).", "HSE06 ΔSCF core-level binding energy from a ground state and a spin-polarised core-hole run (57 atoms, 9 k-points): 28 min on 16 vCPUs (AMD EPYC).", "r²SCAN single point (19 atoms, 27 k-points): 7 s on 4 vCPUs (AMD EPYC).", "r²SCAN ΔSCF core-level binding energy from a ground state and a spin-polarised core-hole run (57 atoms, 9 k-points): 64 s on 16 vCPUs (AMD EPYC).", "Together these used 8.1 vCPU-hours."]}}